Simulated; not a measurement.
{"formula": "RbNdP4O12", "space_group": "C2/c", "property": "lattice thermal conductivity", "of": {"temperature_K": 300}, "method": {"name": "the phonons' Boltzmann equation with three-phonon, four-phonon and isotope scattering, and wave-like tunnelling between branches, on forces from r²SCAN", "program": "Our DFT code, phono3py 4.13 and FourPhonon 1.3, with our own scripts for the force constants", "known_error": "In our test of r²SCAN near 300 K on 44 crystals that are bonded in three dimensions, it lay typically 13% above single crystals' measured values and 50% above polycrystals', and one in ten was off by a factor of 2."}, "notes": ["The conductivity is a mean over directions, for the perfect lattice as it is at 0 K, whether or not that survives to this temperature.", "The force constants were fitted to the forces in 70 randomly displaced supercells, with Born charges found by perturbation theory in our DFT code with r²SCAN.", "The strongest bonds set the cubic forces' share, which says little of a loosely held atom.", "The carriers' medians are weighted by the heat that each mode carries, and that of the free path needn't be the product of the other two. These medians follow whichever modes still carry the heat, so more scattering can raise them.", "Branches are counted from the lowest at each wavevector.", "The phonons' mesh has 150 wavevectors, and a listed mode's share of the heat is that of all its equivalent wavevectors together. The modes nearest Γ also stand for the longer waves that the mesh misses, so their shares, and those of the lowest frequencies, depend on the mesh. The four-phonon rates are sampled at random, so the lifetime and share of a mode that is scattered mostly that way can be far off.", "Tunnelling between branches is in the conductivity, and is left out of the shares of the heat and of the medians.", "The 4f levels of Nd, which scatter phonons and hold heat in a real crystal, are left out.", "Wavevectors q are in the reciprocal axes of the conventional cell.", "Our tests of these vibrations against measurement had no crystal with a partly filled 4f shell in the core.", "The remaining notes are on the crystal's structure and ground state.", "Nd is calculated as trivalent, with its 4f electrons held in the core, so their moment and levels are left out. Its PAW file is pslibrary's, regenerated with an added f projector that was set by agreement with VASP.", "The gap in r²SCAN is usually too narrow, but the 4f levels that are left out, above all Pr's and Tb's, can really lie inside a wide gap, and make the real one narrower still."], "values": {"conductivity_W_per_m_K": 1.3, "conductivity_by_axis_W_per_m_K": {"a": 1.4, "b": 1.3, "c": 1.2}, "isotopically_pure_conductivity_W_per_m_K": 1.3, "conductivity_in_100_nm_grains_W_per_m_K": 1.1, "conductivity_by_axis_within_one_100_nm_grain_W_per_m_K": {"a": 1.2, "b": 1.1, "c": 1.0}, "frequency_below_which_heat_is_carried_in_100_nm_grains_cm-1": {"50%": 54, "90%": 388}, "percent_of_heat_by_the_lowest_three_branches_in_100_nm_grains": 43, "lattice_thermal_diffusivity_mm2_per_s": 0.67, "isochoric_heat_capacity_MJ_per_m3_K": 1.92, "heat_carriers": {"median_free_path_nm": 11, "median_speed_km_per_s": 2.2, "median_lifetime_ps": 4.6, "percent_of_heat_capacity_that_carries_half_the_heat": 0.76}, "frequency_below_which_heat_is_carried_cm-1": {"50%": 49, "90%": 327}, "percent_of_heat_by_frequency_cm-1": {"0 to 100": 76, "100 to 200": 10, "200 to 300": 2, "300 to 400": 4, "400 to 500": 3, "500 to 600": 3, "over 600": 3}, "percent_of_heat_by_branch": {"1": 17, "2": 17, "3": 18, "4": 7, "5": 8, "6": 3, "7 to 108": 30}, "modes_that_carry_the_most_heat": [{"branch": 3, "at": "q = (0, 0, 1/5)", "equivalent_wavevectors": 2, "frequency_cm-1": 31, "speed_km_per_s": 4.3, "lifetime_ps": 21, "percent_of_heat": 6.2}, {"branch": 3, "at": "q = (0, 1/3, 0)", "equivalent_wavevectors": 2, "frequency_cm-1": 34, "speed_km_per_s": 3.9, "lifetime_ps": 10, "percent_of_heat": 3.8}, {"branch": 2, "at": "q = (0, 1/3, 0)", "equivalent_wavevectors": 2, "frequency_cm-1": 28, "speed_km_per_s": 3.0, "lifetime_ps": 16, "percent_of_heat": 3.5}, {"branch": 1, "at": "q = (0, 1/3, 1/5)", "equivalent_wavevectors": 4, "frequency_cm-1": 25, "speed_km_per_s": 2.2, "lifetime_ps": 20, "percent_of_heat": 3.4}, {"branch": 2, "at": "q = (1/5, 0, 0)", "equivalent_wavevectors": 2, "frequency_cm-1": 27, "speed_km_per_s": 3.0, "lifetime_ps": 16, "percent_of_heat": 3.0}, {"branch": 2, "at": "q = (1/5, 0, −1/5)", "equivalent_wavevectors": 2, "frequency_cm-1": 24, "speed_km_per_s": 2.5, "lifetime_ps": 21, "percent_of_heat": 2.9}, {"branch": 1, "at": "q = (1/5, 0, 0)", "equivalent_wavevectors": 2, "frequency_cm-1": 26, "speed_km_per_s": 2.9, "lifetime_ps": 16, "percent_of_heat": 2.8}, {"branch": 2, "at": "q = (0, 0, 1/5)", "equivalent_wavevectors": 2, "frequency_cm-1": 20, "speed_km_per_s": 2.8, "lifetime_ps": 22, "percent_of_heat": 2.7}], "heat_capacity_weighted_anharmonic_linewidth_percent_of_frequency": 3.0, "cubic_forces_at_classical_thermal_displacements_percent_of_harmonic": 13, "four_phonon_percent_of_heat_carrying_phonons_scattering": 17, "tunnelling_percent_of_conductivity": 26}, "structure": {"cell": {"a": 7.905, "b": 12.802, "c": 10.685, "beta": 110.98}, "sites": [["Rb", "4e", 0, 0.1868, 0.25], ["Nd", "4e", 0, 0.8783, 0.25], ["P", "8f", 0.0388, 0.3339, 0.9922], ["P", "8f", 0.2167, 0.477, 0.441], ["O", "8f", 0.0624, 0.2528, 0.6064], ["O", "8f", 0.0674, 0.4316, 0.9098], ["O", "8f", 0.0977, 0.3753, 0.4376], ["O", "8f", 0.1488, 0.0089, 0.4208], ["O", "8f", 0.2066, 0.3037, 0.1049], ["O", "8f", 0.2234, 0.0318, 0.6749]], "relaxed_in": "r²SCAN", "starting_structure": "a measured one from the Crystallography Open Database"}, "ground_state": {"method": "r²SCAN", "program": "our DFT code", "energy_above_hull_meV_per_atom": 0, "magnetic_order_without_4f_moments": "none"}, "notes_on_the_results": {"notes": ["The conductivity would be 19% higher without four-phonon scattering, and unchanged in the relaxation-time approximation.", "Our own correction for the longest sound waves, which phono3py's mesh samples poorly, gives 13% of the conductivity.", "The grains' walls are taken to scatter every phonon. The conductivity in grains includes 0.33 W/(m K) of tunnelling, which was calculated again with the walls' scattering added to the modes' widths. The values by axis within one grain include tunnelling.", "Tunnelling isn't calculated again for the mean values without four-phonon scattering and with one isotope of each element, but is held at 0.33 W/(m K).", "By the fitted force constants, the lowest optical mode at Γ is 40 cm⁻¹, moving the atoms mostly along a, with 74% of its kinetic energy on Rb and 14% on O; and the lowest mode of the waves that double the cell, at q = (0, 0, 1/2), is 31 cm⁻¹, with 65% of its kinetic energy on Rb and 18% on O. Under 40 cm⁻¹ the fit can be off by tens of cm⁻¹, and can hide a weak instability. A mode can be low because its atoms are heavy, so these shares needn't show which atom is held most loosely.", "A separate calculation of its harmonic spectrum, by frozen waves, found no imaginary mode at its own wavevectors."]}, "run_times": {"this_property": ["Drawing of randomly displaced supercells: 5 s on 4 vCPUs (AMD EPYC).", "Our DFT code, r²SCAN single point, 72 runs: from 6 s (108 atoms, 2 k-points) to 38 s (180 atoms, 4 k-points) on 16 vCPUs, summing to 21 min.", "Our DFT code, r²SCAN single point, 2 runs (108 atoms, 1 k-point): 19 to 20 s each on 4 vCPUs (AMD EPYC).", "Our DFT code, r²SCAN DFPT permittivity and Born charges with their ground state (36 atoms, 3×3×3 k-mesh): 3.0 min on 16 vCPUs (AMD EPYC).", "phono3py and FourPhonon, phonon Boltzmann transport with three-phonon scattering and randomly sampled four-phonon processes, after a fit of force constants to given forces (36 atoms, 150 three-phonon q-points): 12 min on 16 vCPUs (AMD EPYC).", "Together these used 9.7 vCPU-hours."]}}